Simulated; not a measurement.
{"material": "amorphous In₅₈Sn₄₂ oxide", "nominal_atomic_percent": {"In": 21.4, "O": 63.1, "Sn": 15.5}, "how_its_cells_were_made": "The learned potential PET-MAD-S 1.6 cooled 6 melts of about 102 atoms (starting temperature 3400 to 4100 K) at 78 to 230 K/ps, with its pressure corrected to DFT's, to 45% of their starting temperature, and then to 300 K in a few ps. VASP, in r²SCAN+rVV10 without spin, then relaxed each glass's atoms and volume at 0 K. Springs kept the hot anions from pairing. So fast a quench leaves more disorder than a real glass has, and the composition may really crystallise or unmix.", "cell": "Number 5 of 6. One cell's values scatter about the glass's.", "atoms_in_the_cell": {"In": 22, "O": 65, "Sn": 16}, "structure": {"method": "A learned potential's quench, last relaxed in r²SCAN+rVV10 by our DFT code.", "cubic_cell_side_angstrom": 11.011, "positions_angstrom": {"In": [[4.86, 6.31, 9.8], [0.27, 6.86, 7.16], [8.48, 9.79, 0.88], [10.22, 5.22, 10.49], [6.65, 3.26, 3.38], [3.68, 3.05, 4.56], [3.38, 10.36, 3.68], [5.42, 0.57, 1.62], [8.77, 5.23, 4.98], [5.88, 10.91, 5.61], [7.53, 5.32, 8.19], [10.59, 10.96, 6.69], [2.12, 3.59, 10.38], [8.13, 0.63, 8.65], [5.99, 2.93, 6.91], [0.45, 9.19, 3.5], [2.72, 1.33, 7.21], [7.68, 6.36, 1.15], [6.85, 3.01, 10.75], [2.98, 9.27, 6.86], [5.89, 7.07, 6.27], [10.44, 1.44, 10.86]], "O": [[0.97, 2.4, 6.6], [5.75, 6.33, 2.04], [9.7, 6.83, 5.84], [8.36, 1.53, 10.49], [10.56, 4.46, 3.87], [7.26, 6.62, 9.86], [3.65, 10.46, 1.05], [3.88, 3.17, 6.71], [7.21, 8.36, 1.73], [9.78, 6.11, 1.66], [0.51, 4.41, 1.06], [1.44, 10.63, 7.32], [1.54, 1.17, 0.29], [4.69, 7.23, 4.65], [2.38, 8.84, 4.84], [5.22, 0.57, 10.38], [4.85, 4.26, 3.44], [2.34, 7.25, 7.15], [5.48, 4.65, 10.98], [5.47, 10.07, 3.63], [8.58, 2.44, 3.43], [7.89, 10.5, 5.06], [3.15, 4.93, 9.23], [9.56, 3.56, 6.14], [1.18, 8.39, 1.41], [2.62, 5.69, 2.61], [2.77, 1.98, 9.17], [6.04, 2.53, 1.55], [10.32, 0.94, 4.81], [2.86, 5.19, 5.31], [3.81, 1.38, 2.97], [9.92, 1.45, 8.05], [0.96, 4.92, 7.48], [10.51, 8.1, 8.62], [9.55, 5.09, 8.52], [3.47, 6.5, 0.35], [8.84, 9.85, 7.52], [6.95, 3.36, 8.66], [3.07, 3.29, 1.16], [10.52, 9.27, 5.41], [3.68, 10.62, 8.43], [0.1, 3.23, 9.79], [6.31, 0.68, 7.62], [0.76, 7.09, 3.68], [4.98, 5.92, 7.73], [9.72, 9.94, 2.63], [5.31, 9.09, 7.02], [7.95, 4.91, 3.08], [2.08, 9.39, 10.16], [7.36, 9.81, 9.73], [6.98, 4.91, 6.17], [1.73, 2.74, 3.91], [7.7, 7.48, 7.37], [10.66, 2.07, 1.9], [4.77, 8.47, 10.08], [7.48, 0.23, 1.97], [8.51, 4.26, 0.43], [3.77, 8.32, 2.56], [7.26, 7.68, 4.67], [0.71, 6.64, 10.64], [9.25, 8.03, 10.91], [3.75, 0.18, 5.71], [5.92, 2.08, 5.03], [10.19, 10.4, 10.61], [1.49, 10.95, 3.06]], "Sn": [[2.75, 6.9, 4.23], [3.27, 8.48, 0.61], [8.49, 8.26, 9.04], [0.24, 8.64, 10.51], [10.99, 2.8, 4.87], [10.63, 3.4, 7.83], [3.01, 5.19, 7.29], [1.87, 1.75, 2.18], [8.66, 8.65, 5.77], [8.81, 0.46, 3.51], [3.07, 0.31, 10.26], [0.84, 6.32, 1.77], [4.27, 4.96, 1.61], [9.66, 3.93, 2.16], [5.5, 10.03, 8.94], [5.81, 8.07, 3.13]]}}, "density": {"method": "The volume that VASP's r²SCAN+rVV10 gave after the learned potential's quench.", "known_error": "It was 4% from the measured density (root mean square) in 45 oxide glasses and dense films.", "g_per_cm3": 6.8}, "thermal_conductivity": {"method": "Calculated by the harmonic theory of Allen and Feldman, in r²SCAN+rVV10 without spin, by our plane-wave PAW DFT code. That relaxed the cell's atoms again at its volume, to 0.003 eV/Å, and found its force constants by perturbation theory, at 500 eV and Γ. They were interpolated to 4×4×4 wavevectors, with the long-ranged forces of the Born charges. A mode's diffusivity sums its couplings to the others by the heat flux, and we gave that sum's delta function a Gaussian's standard deviation of 0.99 meV, which is four spacings of the lower half of the modes. The modes have Bose–Einstein statistics, and the structure is frozen at every temperature. Anharmonicity, the long free paths of sound waves, any electrons' heat and a film's interfaces are left out.", "known_error": "It usually reads low, and it failed its check on films. For about 55 bulk oxide glasses at room temperature, it gave a median 0.8 of the measured value, and 0.65 to 1.1 for eight in ten. About a quarter of those were measured as diffusivities, which we multiplied by our own heat capacities. For 19 oxide and nitride films the median was 0.8 too, but that range was 0.5 to 1.6, and it predicted the changes between one laboratory's films no better than assuming none. In–Zn and In–Ga–Zn oxides read 0.45 to 0.75, and no oxide of Hf or Zr could be checked. Other temperatures are nearly unchecked, and the cold values can be much lower still, as Si₃N₄'s was at 100 K.", "at_300_k_w_per_m_k": 0.814, "along_x_y_and_z_at_300_k_w_per_m_k": [0.824, 0.814, 0.803], "by_temperature_w_per_m_k": {"100 K": 0.446, "150 K": 0.591, "200 K": 0.693, "250 K": 0.764, "300 K": 0.814, "400 K": 0.874, "500 K": 0.907, "600 K": 0.926}}, "dielectric_response": {"method": "Perturbation theory in r²SCAN+rVV10 by our DFT code, on a shifted 2×2×2 mesh, with the ions' part from the harmonic modes at Γ. One soft mode can dominate that part in a cell.", "known_error": "These weren't themselves checked against measurements. In 356 oxide cells both constants were a median 2% above those of a method in VASP, whose static constant erred by about 25% against measured oxides. That one was 1.6 to 1.8 times too high for five of nine films with much La or Zr, and only 0.4 to 0.6 of the four highest measured constants, those of Nb₂O₅, SrTa₂O₆, LaLuO₃ and a bismuth borate.", "electronic_dielectric_constant": 4.46, "static_dielectric_constant": 17.1, "mean_born_charges_e": {"In": 3.32, "O": -2.13, "Sn": 4.09}}, "notes_on_the_results": {"remarks": ["1 of the 6 melts showed Bragg peaks at first, and ended amorphous only when cooled again, faster."]}, "run_times": ["r²SCAN+rVV10 relaxation, perturbation theory with a field and Allen–Feldman sums in our DFT code (103 atoms): 770 s on 16 vCPUs (AMD EPYC)."]}